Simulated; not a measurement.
{"formula": "LiScP2O7", "space_group": "P2_1", "property": "band gap", "method": {"name": "HSE06, without phonons or spin–orbit coupling, but for the values that name the coupling", "program": "dft"}, "notes": ["HSE06's band edges were sought on its k-mesh, at points where the ground state's bands lie at or near their edges, and where its own levels pointed to a narrower gap. So a place that symmetry doesn't fix is usually taken from those bands, and is only rough.", "Coordinates of k are in the reciprocal axes of the conventional cell."], "values": {"band_gap_eV": 7.05, "gap_type": "indirect", "valence_top_at": "near k = (0.05, 0, 0.34)", "conduction_bottom_at": "zone-boundary point k = (0.5, 0, 0)", "least_direct_gap_eV": 7.18, "least_direct_gap_at": "near k = (0.35, 0, 0.09)", "band_gap_with_spin_orbit_eV": 7.05}, "structure": {"cell": {"a": 4.942, "b": 8.392, "c": 7.066, "beta": 109.56}, "sites": [["Li", "2a", 0.1831, 0, 0.1604], ["Sc", "2a", 0.2142, 0.3543, 0.2321], ["P", "2a", 0.2086, 0.0684, 0.5782], ["P", "2a", 0.4044, 0.676, 0.0325], ["O", "2a", 0.0523, 0.5301, 0.3657], ["O", "2a", 0.1377, 0.1522, 0.3765], ["O", "2a", 0.2025, 0.8185, 0.992], ["O", "2a", 0.2419, 0.5192, 0.0145], ["O", "2a", 0.3988, 0.1974, 0.7364], ["O", "2a", 0.3914, 0.9221, 0.5838], ["O", "2a", 0.3966, 0.1762, 0.0912]], "relaxed_in": "r²SCAN", "starting_structure": "a measured one from the Crystallography Open Database"}, "ground_state": {"method": "r²SCAN", "program": "dft", "energy_above_hull_meV_per_atom": 0, "band_gap_eV": 5.54, "magnetic_order": "none"}, "notes_on_the_results": {"notes": ["Spin–orbit coupling doesn't change the gap in r²SCAN on this structure, and so is taken not to change HSE06's."], "on_the_method": {"known_error": "In our tests on 19 crystals other than halides to which it gave over 6 eV, HSE06 missed the measured gap, mostly an edge of absorption, by 0.65 eV on average, and was usually too narrow."}}, "run_times": {"this_property": ["HSE06 single point with band energies (22 atoms, 24 k-points, bands at 7 k-points): 26 s on 16 vCPUs (AMD EPYC).", "r²SCAN+SOC single point with band energies (22 atoms, 40 k-points, with a search for the band edges over many further k-points): 70 s on 16 vCPUs (AMD EPYC).", "Together these used 26 vCPU-minutes.", "Of these, the runs added for a study of the band edges with spin–orbit coupling (methods run: r²SCAN+SOC) used 19 vCPU-minutes.", "A calculation may also rest on runs that weren't added for it."]}}